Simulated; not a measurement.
{"formula": "Pd7SnSe2", "space_group": "I4/mmm", "property": "orbital make-up of the electronic states", "method": {"name": "r²SCAN, with Löwdin's projections of the states", "program": "our DFT code", "known_error": "In our tests on 61 crystals, our DFT code and VASP agreed within 0.05 eV on a centre and 1 point on a share nine times in ten, but another choice of orbitals often changes a share by 10 to 60% of itself, and typically moves a centre by 0.1 eV, or by 0.3 for an early metal's d and 0.7 for a metal's p."}, "notes": ["Our DFT code projects the states on free atoms' orbitals, made orthogonal by Löwdin's method, and our own script averages over energy, so counts and shares are approximate.", "A shell's centre is the mean energy of the middle 80% of its filled states, over all its element's atoms, and its marks are the means around their 10% and 90% points. Its count includes its share of the bonds, so a formally empty shell has one too.", "Energies are from the Fermi level, and states are counted down to −12 eV, or −17 for Sn 5s, Sn 5p and Se 4p. A shell may have gaps between its marks, so its centre is a mean and needn't be a level. Weight in a distant band can pull a mark far out, and the centre too.", "Densities of states are of both spins, and are converged to about 5%, except beside narrow peaks and in dips. Those at the Fermi level are averaged over about 0.1 eV, so beside a steep edge they take in its tail.", "The rest of the states lies in shells that aren't named, such as most elements' outer s, or in no orbital, as between the atoms. Most metals' empty p shells aren't projected on, so their neighbours' counts and shares take in part of that weight.", "These states are calculated without spin–orbit coupling, which would split Se 4p and Sn 5p."], "structure": {"cell": {"a": 4.124, "c": 20.003}, "sites": [["Pd", "2a", 0, 0, 0], ["Pd", "4d", 0, 0.5, 0.25], ["Pd", "8g", 0, 0.5, 0.0952], ["Sn", "2b", 0, 0, 0.5], ["Se", "4e", 0, 0, 0.1721]], "relaxed_in": "r²SCAN", "starting_structure": "a calculated one from the Alexandria database"}, "values": {"filled_shells": {"Pd 4d": {"electrons_per_atom": 9.3, "centre_eV": -2.97, "lower_mark_eV": -5.1, "upper_mark_eV": -1.3}, "Sn 5s": {"electrons_per_atom": 1.4, "centre_eV": -8.25, "lower_mark_eV": -9.6, "upper_mark_eV": -1.8}, "Sn 5p": {"electrons_per_atom": 2.5, "centre_eV": -4.32, "lower_mark_eV": -6.0, "upper_mark_eV": -1.1}, "Se 4p": {"electrons_per_atom": 4.3, "centre_eV": -5.44, "lower_mark_eV": -6.8, "upper_mark_eV": -0.9}}, "states_at_the_fermi_level_per_eV_per_atom": 0.6, "mean_states_per_eV_per_atom_in_ranges_from_the_fermi_level": {"−1.5 to 0 eV": 0.67, "−0.3 to 0 eV": 0.65, "0 to 0.3 eV": 0.56, "0 to 1.5 eV": 0.44}, "shares_at_the_fermi_level_percent": {"Pd 4d": 58, "Se 4p": 21, "Sn 5p": 9, "Sn 5s": 1, "the rest": 10}, "states_at_the_fermi_level_per_eV_per_atom_of_its_element": {"Pd 4d": 0.5, "Sn 5s": 0.078, "Sn 5p": 0.55, "Se 4p": 0.65}}, "ground_state": {"method": "r²SCAN", "program": "our DFT code", "energy_above_hull_meV_per_atom": 83, "magnetic_order": "none"}, "notes_on_the_results": {"notes": ["Within 1.5 eV of the Fermi level the density of states, per eV and atom and averaged over about 0.1 eV, is highest (1.00) at −1.30 eV. Within 1.5 eV of the Fermi level it is lowest (0.17) at the upper end of that range."]}, "run_times": {"this_property": ["Our DFT code, r²SCAN single point with density of states (10 atoms, 9×9×9 k-mesh, 16×16×16 k-mesh for the density of states): 40 s on 16 vCPUs (Intel Xeon)."]}}